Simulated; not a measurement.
{"formula": "CoSn3Te", "space_group": "P2_1", "property": "electric field gradients and quadrupole couplings", "method": {"name": "r²SCAN+rVV10", "program": "dft", "known_error": "In our tests on 74 crystals, none a known magnet or with a U, 83 quadrupole couplings lay typically 10% from the measured ones, but small ones can be far off, and in four salts with nearly degenerate d orbitals Fe's Mössbauer splittings were mostly 1.6 to 3 times too large."}, "notes": ["The gradients are for atoms at rest. Vzz is the tensor's principal value of largest size. A coupling is the size of eQVzz/h, for the isotope's tabulated quadrupole moment Q (Stone, IAEA, INDC(NDS)-0833, 2021). A site's number counts its element's sites in the structure's order.", "Spin–orbit coupling is left out, which can move the gradients at and beside Sn and Te. In our tests it moved some heavy elements' by next to nothing, and Bi's in Bi₂Se₃ by over half.", "The gradients are those of the magnetic state, whose order, uneven filling of the orbitals or slight distortion can give a site a gradient or an asymmetry that the structure's symmetry forbids. Where it makes a site's atoms differ, the largest is given. An NQR line leaves out the hyperfine field of that order, which would split it.", "The remaining notes are on the crystal's structure and ground state.", "r²SCAN puts the magnetic metals Cr, Fe and Co too low in energy beside many of their compounds, so this crystal's energy above the hull may be too high."], "caution": "Some of these results are doubtful; see the notes after them.", "structure": {"cell": {"a": 6.209, "b": 5.768, "c": 7.068, "beta": 106}, "sites": [["Co", "2a", 0.0122, 0, 0.2547], ["Sn", "2a", 0.1618, 0.6897, 0.5038], ["Sn", "2a", 0.1762, 0.7849, 0.0153], ["Sn", "2a", 0.3295, 0.2745, 0.8969], ["Te", "2a", 0.3382, 0.2796, 0.3246]], "relaxed_in": "r²SCAN+rVV10", "starting_structure": "a calculated one from the Alexandria database"}, "values": {"sites": {"Co": {"Vzz_1e21_V_per_m2": -3.1, "asymmetry": 0.09, "Vzz_axis": "at 81° to its shortest bond (to Sn)", "isotope": "59Co", "quadrupole_coupling_size_MHz": 31.5, "highest_NQR_line_MHz": 6.73}, "Sn1": {"Vzz_1e21_V_per_m2": -35.4, "asymmetry": 0.25}, "Sn2": {"Vzz_1e21_V_per_m2": -25.9, "asymmetry": 0.87}, "Sn3": {"Vzz_1e21_V_per_m2": -30.4, "asymmetry": 0.44}, "Te": {"Vzz_1e21_V_per_m2": -5.96, "asymmetry": 0.98}}}, "ground_state": {"method": "r²SCAN+rVV10", "program": "dft", "energy_above_hull_meV_per_atom": 94, "magnetic_order": "ferromagnetic", "kind_of_order_is_decided_in_this_method": false}, "notes_on_the_results": {"notes": ["Among the atoms of Co, Vzz lies along 2 different directions.", "By Löwdin's projections, Co's d orbitals hold 8.09 electrons, and dxy + dx²−y² − (dxz + dyz)/2 − dz² is −0.09, with z along the axis of Vzz. These counts move charge from anions to cations, so they compare only between sites with like neighbours, and to about 0.03 electron. A positive imbalance makes Vzz more positive, but uneven p orbitals, which aren't counted, often outweigh it.", "At Sn1, Sn2, Sn3 and Te, a coarser mesh of k-points may change the gradient by up to a quarter, or by 0.04 × 10²¹ V/m² where it is small.", "Where the asymmetry is near 1, Vzz's sign and axis say little.", "The remaining notes are on the crystal's structure and ground state.", "The magnetic order is undecided, since the lowest states are too close to rank with confidence. DFT often gives a metal weak moments that the real one lacks, so this one's may not be real."]}, "run_times": {"this_property": ["r²SCAN+rVV10 single point with electric field gradients, 2 runs (10 atoms, spin-polarised): 6.7 min (756 k-points) and 10 min (1,600 k-points) on 16 vCPUs (AMD EPYC).", "r²SCAN+rVV10 single point (10 atoms, 360 k-points, spin-polarised): 3.2 min on 16 vCPUs (AMD EPYC).", "Together these used 5.4 vCPU-hours."]}}